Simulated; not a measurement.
{"formula": "CsNaTiF6", "space_group": "Pbcm", "property": "large polarons", "method": {"name": "r²SCAN, by Fröhlich's model and Feynman's solution of it, from the band masses, the Born charges and the vibrations at Γ", "program": "dft", "known_error": "In our tests on six simple semiconductors and halides, the electrons' coupling lay within 20% of the value that follows from measurements in five (listed by Devreese, arXiv:cond-mat/0004497) and was half of it in CuCl (whose measured phonon we took from memory), and holes, edges of d or f bands and compounds of Pb, Bi or Po weren't tested."}, "notes": ["Here k is in the reciprocal vectors of the cell that is given.", "The remaining notes are on the crystal's structure and ground state.", "The gap of a halide in r²SCAN is typically 25 to 35% too narrow, by our tests."], "structure": {"cell": {"a": 6.591, "b": 10.915, "c": 8.315}, "sites": [["Cs", "4c", 0.1675, 0.25, 0], ["Na", "4d", 0.2964, 0.5697, 0.25], ["Ti", "4d", 0.273, 0.9233, 0.25], ["F", "4d", -0.002, 0.4751, 0.25], ["F", "4d", 0.182, 0.7606, 0.25], ["F", "4d", 0.3601, 0.0882, 0.25], ["F", "4d", 0.4522, 0.3771, 0.25], ["F", "8e", 0.2697, 0.5751, 0.5258]], "relaxed_in": "r²SCAN", "starting_structure": "a calculated one from the Materials Cloud three-dimensional crystals database, as copied in the data set Massive Atomic Diversity"}, "values": {"electron_frohlich_coupling": null, "electron_polaron_binding_meV": null, "electron_polaron_mass_m_e": null, "hole_frohlich_coupling": null, "hole_polaron_binding_meV": null, "hole_polaron_mass_m_e": null, "mean_longitudinal_polar_phonon_meV": 31}, "ground_state": {"method": "r²SCAN", "program": "dft", "energy_above_hull_meV_per_atom": 0, "magnetic_order": "none"}, "notes_on_the_results": {"notes": ["ε∞ is 2.18 and ε₀ is 7.90, and 1/ε∞ − 1/ε₀, as a mean over directions, is 0.328. The longitudinal polar modes that screen most lie between 9 and 82 meV. One mean stands for them only roughly.", "Electrons, at Γ: their bands are flat in some direction, so they have no mass, and the model doesn't apply.", "Holes, at the zone-boundary point k = (0.5, 0, 0): their bands are flat in some direction, so they have no mass, and the model doesn't apply."]}, "run_times": {"this_property": ["r²SCAN DFPT Γ-point phonons, permittivity and Born charges with their ground state (36 atoms, 24 k-points, further k-points of its own for the field's response): 80 s on 16 vCPUs (AMD EPYC).", "r²SCAN single point with band energies, 2 runs (36 atoms, 24 k-points, bands at 56 k-points): 33 to 50 s each on 16 vCPUs (Intel Xeon).", "Together these used 43 vCPU-minutes."]}}